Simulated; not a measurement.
{"formula": "Rh2MnSn", "space_group": "Fm-3m", "property": "Bader charges", "method": {"name": "r²SCAN, with Bader's analysis of the density", "program": "our DFT code", "known_error": "In our tests on over 100 crystals, our DFT code's and VASP's mean charges of an element differed by 0.01 e in the median, and by about 0.3 e at most, in perchlorates, where our DFT code's match a calculation with all the electrons."}, "notes": ["A Bader charge is not an oxidation state: in a salt it's usually smaller, and in an alloy it also counts how the atoms share the space.", "Our own script averages the atoms' charges, and gives any maximum of the density on a bond between two like atoms of a non-metal or metalloid to those atoms.", "Electrons between the atoms, as in an electride, count as an atom's unless the density has a maximum there.", "The values leave out spin–orbit coupling.", "The remaining notes are on the crystal's structure and ground state.", "r²SCAN can give a metal moments that are too large, or that the real one lacks, and can choose the wrong order."], "structure": {"cell": {"a": 6.253}, "sites": [["Rh", "8c", 0.25, 0.25, 0.25], ["Mn", "4a", 0, 0, 0], ["Sn", "4b", 0.5, 0.5, 0.5]], "relaxed_in": "r²SCAN", "starting_structure": "a measured one from the Crystallography Open Database"}, "values": {"mean_charges_e": {"Rh": -0.76, "Mn": 0.86, "Sn": 0.66}, "mean_basin_volumes_Å3": {"Rh": 17.5, "Mn": 10.7, "Sn": 15.3}}, "ground_state": {"method": "r²SCAN", "program": "our DFT code", "energy_above_hull_meV_per_atom": 0, "magnetic_order": "ferromagnetic"}, "run_times": {"this_property": ["Our DFT code, r²SCAN single point with Bader charges (4 atoms, 15×15×15 k-mesh, spin-polarised): 20 s on 4 vCPUs (AMD EPYC)."]}}